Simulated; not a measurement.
{"formula": "Ni2PdGe2", "space_group": "Pm", "property": "electric field gradients and quadrupole couplings", "method": {"name": "r²SCAN", "program": "our DFT code", "known_error": "In our tests on 74 crystals, 83 quadrupole couplings of various elements lay typically 10% from the measured ones, and within 25% four times in five, though small ones can be far off."}, "notes": ["The gradients are for atoms at rest. Vzz is the tensor's principal value of largest size. A coupling is the size of eQVzz/h, for the isotope's tabulated quadrupole moment Q (Stone, IAEA, INDC(NDS)-0833, 2021). A site's number counts its element's sites in the structure's order.", "The gradient at Ni1, Ni2, Ni3 and Ni4 is less sure than the known error says. In our repeats of gradients over 0.3 × 10²¹ V/m² that passed our other checks, our DFT code's and VASP's sizes differed by over a quarter at 17 of 48 sites of Ni and 12 of 44 of Ir, against 4% of all others."], "caution": "Some of these results are doubtful; see the notes after them.", "values": {"sites": {"Ni1": {"Vzz_1e21_V_per_m2": -4.02, "asymmetry": 0.12, "isotope": "61Ni", "quadrupole_coupling_size_MHz": 15.8, "highest_NQR_line_MHz": 7.9}, "Ni2": {"Vzz_1e21_V_per_m2": -2.07, "asymmetry": 0.82, "isotope": "61Ni", "quadrupole_coupling_size_MHz": 8.09, "highest_NQR_line_MHz": 4.48}, "Ni3": {"Vzz_1e21_V_per_m2": -1.54, "asymmetry": 0.04, "isotope": "61Ni", "quadrupole_coupling_size_MHz": 6.03, "highest_NQR_line_MHz": 3.02}, "Ni4": {"Vzz_1e21_V_per_m2": 1.83, "asymmetry": 0.77, "isotope": "61Ni", "quadrupole_coupling_size_MHz": 7.17, "highest_NQR_line_MHz": 3.92}, "Pd1": {"Vzz_1e21_V_per_m2": 4.35, "asymmetry": 0.7, "isotope": "105Pd", "quadrupole_coupling_size_MHz": 69.4, "highest_NQR_line_MHz": 19.3}, "Pd2": {"Vzz_1e21_V_per_m2": 2.26, "asymmetry": 0.34, "isotope": "105Pd", "quadrupole_coupling_size_MHz": 36.1, "highest_NQR_line_MHz": 10.6}, "Ge1": {"Vzz_1e21_V_per_m2": -6.35, "asymmetry": 0.53, "Vzz_axis": "along c", "isotope": "73Ge", "quadrupole_coupling_size_MHz": 30.1, "highest_NQR_line_MHz": 4.9}, "Ge2": {"Vzz_1e21_V_per_m2": 10.9, "asymmetry": 0.88, "Vzz_axis": "at 87° to its shortest bond (to Ni)", "isotope": "73Ge", "quadrupole_coupling_size_MHz": 51.6, "highest_NQR_line_MHz": 8.02}, "Ge3": {"Vzz_1e21_V_per_m2": -8.03, "asymmetry": 0.68, "Vzz_axis": "along b", "isotope": "73Ge", "quadrupole_coupling_size_MHz": 38.1, "highest_NQR_line_MHz": 6.1}, "Ge4": {"Vzz_1e21_V_per_m2": -4.61, "asymmetry": 0.31, "Vzz_axis": "at 24° to its shortest bond (to Ni)", "isotope": "73Ge", "quadrupole_coupling_size_MHz": 21.9, "highest_NQR_line_MHz": 3.61}}}, "structure": {"cell": {"a": 5.294, "b": 3.671, "c": 6.914, "beta": 95.2}, "sites": [["Ni", "1a", 0, 0, 0], ["Ni", "1a", 0.3352, 0, 0.6652], ["Ni", "1b", 0.0442, 0.5, 0.5023], ["Ni", "1b", 0.5279, 0.5, 0.4096], ["Pd", "1a", 0.5006, 0, 0.0631], ["Pd", "1b", 0.7134, 0.5, 0.799], ["Ge", "1a", 0.2182, 0, 0.3229], ["Ge", "1a", 0.7673, 0, 0.5658], ["Ge", "1b", 0.226, 0.5, 0.8557], ["Ge", "1b", 0.8246, 0.5, 0.1764]], "relaxed_in": "r²SCAN", "starting_structure": "a calculated one from the Alexandria database"}, "ground_state": {"method": "r²SCAN", "program": "our DFT code", "energy_above_hull_meV_per_atom": 92, "magnetic_order": "none"}, "notes_on_the_results": {"notes": ["By Löwdin's projections, Ge1's p orbital along the axis of Vzz holds 1.07 electrons, and the two across it 0.96 each on average; Ge2's p orbital along the axis of Vzz holds 0.86 electrons, and the two across it 1.03 each on average; Ge3's p orbital along the axis of Vzz holds 1.08 electrons, and the two across it 0.96 each on average. These counts move charge from anions to cations, so they compare only between sites with like neighbours, and to about 0.03 electron. In our tests an imbalance of under 0.2 electron followed the gradient poorly.", "The gradient at Pd1 and Pd2 is what is left of large parts that cancel. In our repeats of gradients over 0.3 × 10²¹ V/m² that passed our other checks, our DFT code's and VASP's sizes differed by over a quarter at 3 of 36 sites of Pd and 12 of 55 of Pt.", "At Ni1, Ni2, Ni3, Ni4, Pd1 and Pd2, a coarser mesh of k-points may change the gradient by up to a quarter, or by 0.04 × 10²¹ V/m² where it is small.", "Where the asymmetry is near 1, Vzz's sign and axis say little."]}, "run_times": {"this_property": ["Our DFT code, r²SCAN single point with electric field gradients, 2 runs (10 atoms): 53 s (1,386 k-points) and 3.8 min (2,860 k-points) on 16 vCPUs.", "Our DFT code, r²SCAN single point (10 atoms, 660 k-points): 54 s on 16 vCPUs (AMD EPYC).", "Together these used 90 vCPU-minutes."]}}